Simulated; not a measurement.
{"formula": "LaP", "space_group": "Fm-3m", "property": "point defect", "of": {"defect": "V on La's site"}, "method": {"name": "r²SCAN+rVV10 supercell at one k-point, searched from several starting structures in PBEsol, corrected for its size, and set against HSE06's band edges", "program": "VASP 6.6.1, with our DFT code for the band edges and the permittivity, and pydefect 0.10.1 for the correction", "known_error": "Twenty-nine levels of Ti to Cu, nearly all in tetrahedral semiconductors, were 0.2 eV from measured ones on average, but both in gaps of over 3.5 eV were 0.8 too high; formation energies were 0.5 eV off for Schottky and Frenkel pairs, nearly all in halides, and a like calculation of neutral oxygen vacancies was 0.8 eV off; those tests had no host whose gap r²SCAN closes."}, "caution": "Some of these results are doubtful; see the notes after them.", "values": {"host_band_gap_eV": 0.13, "stable_charges": [2, 1, 0], "further_charges_may_be_stable": true, "transition_levels": [{"charges": "+2/+1", "above_valence_band_eV": 0.06, "below_conduction_band_eV": 0.07}, {"charges": "+1/0", "above_valence_band_eV": null, "below_conduction_band_eV": null}], "formation_energy_with_fermi_level_at_valence_band_top_eV": {"+2": 2.51, "+1": 2.56, "0": null}, "formation_energy_with_fermi_level_in_mid_gap_eV": 2.62, "growth_for_these_energies": {"favours_the_defect": "most", "chemical_potentials_from_elements_at_0_K_eV": {"V": -1.65, "La": -3.42}, "in_equilibrium_with": ["solid VP from the Materials Project"]}, "unpaired_electrons": {"+2": 0, "+1": 1}}, "structure": {"cell": {"a": 6.05}, "sites": [["La", "4a", 0, 0, 0], ["P", "4b", 0.5, 0.5, 0.5]], "relaxed_in": "r²SCAN+rVV10", "starting_structure": "a measured one from the Crystallography Open Database"}, "ground_state": {"method": "r²SCAN+rVV10", "program": "our DFT code", "energy_above_hull_meV_per_atom": 0, "magnetic_order": "none"}, "notes_on_the_results": {"notes": ["Charges from +2 to −2 were calculated, in a supercell of 54 atoms whose images lie 12.8 Å apart. There, at one mean-value k-point, away from Γ, VASP relaxed 24 defect structures with PBEsol, and then, with r²SCAN+rVV10, the best at each charge that the defect held. A relaxation stops, often at its first step in the second functional, once it is predicted to gain under 4 meV more in the first or 8 meV in the second, and that gain is counted. One that runs out of steps may have up to 50 meV left. The size correction (after Kumagai and Oba) uses a static permittivity of 58. Across a direct gap of only 0.32 eV that permittivity may be too large, and so the correction too small. It may also be unconverged.", "Aligned by the mean electrostatic potential, HSE06's valence-band top lies 0.11 eV below r²SCAN+rVV10's, and its conduction-band bottom 0.03 eV below r²SCAN+rVV10's, whose gap is 0.05 eV with the supercell's settings. Since its bands meet or nearly do, r²SCAN+rVV10's edges needn't be the same states as HSE06's, so whatever rests on them is rough. Unless it is said below, a deep level stays put while those edges move, so its depth changes by that edge's shift.", "The level (+1/0) isn't given: a further electron may well be held like the one before it, but this method can't show how deeply. It isn't known whether the defect can turn negative.", "At a charge of +2, it has 4 P at 2.30 to 2.93 Å, where La had 6 P at 3.03 Å (of which 2 P are now 3.37 to 3.43 Å away), and lies 0.5 Å off the site. At a charge of +1, with one unpaired electron and 81% of the atoms' spin on one V, it has 4 P at 2.41 to 3.04 Å, where La had 6 P at 3.03 Å (of which 2 P are now 3.45 Å away), and lies 0.5 Å off the site.", "Where V has a partly filled d or f shell, its levels are less sure, since r²SCAN misplaces such a shell. Much of the conduction-band bottom lies on La, whose 4f levels r²SCAN+rVV10 misplaces, so the defect's levels are less sure than usual. That near the valence-band top, and at so high a charge, (+2/+1) may not lie in the gap at all, given the error of the correction for the cell's size.", "These further numbers aren't settled. By r²SCAN+rVV10's own states, at +2, +1, 0, −1 and −2, (+1/0) lies 0.02 eV inside the conduction band.", "These numbers aren't settled, and are only for information. With the Fermi level at the valence-band top, the formation energy came out at 2.69 eV or less at a charge of 0. A bound isn't a run's energy, but that of the next charge with a weakly bound carrier added.", "With the Fermi level at the valence-band top, the formation energy is 3.06 eV at a charge of −1. By these runs that charge is never stable, and in a larger cell the defect may not keep it.", "The level (+2/+1) lies inside r²SCAN's own valence band, and would leave the gap if it moved with that edge to HSE06's. Places off the site weren't searched at a charge of +2, and so small an ion may lie lower at one. Only the nearest neighbours are listed, so longer bonds may be left out.", "The remaining notes are on the crystal's structure and ground state.", "The ground state's bands, in r²SCAN+rVV10, touch or overlap only slightly, and that functional can close a real gap."]}, "run_times": {"this_property": ["Our DFT code, r²SCAN single point, 2 runs (2 atoms): 4 s (6×6×6 k-mesh) and 7 s (16×16×16 k-mesh) on 4 vCPUs (AMD EPYC).", "Our DFT code, r²SCAN single point with band energies, 4 runs (2 atoms): from 4 s (9×9×9 k-mesh, bands at 3 k-points) to 6 s (9×9×9 k-mesh, bands at 132 k-points) on 4 vCPUs (AMD EPYC), summing to 20 s.", "Our DFT code, HSE06 single point with band energies, 4 runs (2 atoms, 7×7×7 k-mesh): from 13 s (bands at 2 k-points) to 34 s (bands at 6 k-points) on 16 vCPUs (AMD EPYC), summing to 84 s.", "Our DFT code, r²SCAN DFPT Γ-point phonons, permittivity and Born charges with their ground state (2 atoms, 9×9×9 k-mesh, 14×14×14 k-mesh for the density and further k-points of its own for the field's response): 19 s on 4 vCPUs (AMD EPYC).", "pydefect, finite-size charge corrections, 25 runs: 1 to 3 s each on 4 vCPUs, summing to 55 s.", "Its runs, timed or not, include those on the perfect crystal, and any on an element, but not those behind its hull of competing phases."]}}